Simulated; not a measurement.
{"series": "Capture at the (0/-1) level of defects on a site of O in rock-salt MgO", "what_changes": "the atom that is put in", "about": "These values are gathered from the members' own records, and the series may have further members that aren't given here. A pair of members is compared in the methods that have both. The methods disagree on it if two put it in opposite orders, each by more than any stated margin, and it's otherwise too close to tell if one is within that margin. Signs are counted likewise. A percentage is null where the mean size is within the margin. Agreement between methods doesn't show that they're right.", "quantities": [{"quantity": "the level above the valence band, in eV", "methods_and_checks": ["DFT, in supercells of 120 to 224 sites, with the screened hybrid HSE06, r²SCAN with 1/ε∞ of exact exchange (DD-r²SCAN), the middle-range hybrid HISS and plain r²SCAN. Each has its own band edges and its own curves, along the line between the two charges' minima. A small v is a vacancy. HSE06's levels passed their lab check, missing 55 measured ones, mostly in Si, Ge and GaN, by 0.13 eV on average (10% of the gap), while HISS's and r²SCAN's failed it. HSE06's differences within a host missed by 0.14 eV, nearly their own mean size, its only three in oxides were about 0.4 eV too shallow, and no gate oxide or silicon nitride was checked."], "members": [{"member": "C_O", "note": "Its own record has further notes.", "HSE06": 3.73, "DD-r²SCAN": 4.95, "HISS": 4.47, "r²SCAN": 3.03}, {"member": "N_O", "note": "Its own record has further notes.", "HSE06": 2.44, "DD-r²SCAN": 3.68, "HISS": 3.16, "r²SCAN": 1.77}, {"member": "P_O", "note": "Its own record has further notes.", "HSE06": 3.14, "DD-r²SCAN": 4.27, "HISS": 3.78, "r²SCAN": 2.49}], "agreement": {"margin": 0.03, "all methods": {"on_each_member's_sign": {"agree": 3, "disagree": 0}, "on_each_pair's_order": {"agree": 3, "disagree": 0}}, "DD-r²SCAN against HSE06": {"on_each_member's_sign": {"agree": 3, "disagree": 0}, "on_each_pair's_order": {"agree": 3, "disagree": 0}, "mean_difference": 1.2, "mean_absolute_difference_as_percent_of_the_mean_size": 38.6, "mean_absolute_difference_in_changes_between_members_as_percent_of_their_mean_size": 8.5}, "HISS against HSE06": {"on_each_member's_sign": {"agree": 3, "disagree": 0}, "on_each_pair's_order": {"agree": 3, "disagree": 0}, "mean_difference": 0.7, "mean_absolute_difference_as_percent_of_the_mean_size": 22.6, "mean_absolute_difference_in_changes_between_members_as_percent_of_their_mean_size": 7.8}, "r²SCAN against HSE06": {"on_each_member's_sign": {"agree": 3, "disagree": 0}, "on_each_pair's_order": {"agree": 3, "disagree": 0}, "mean_difference": -0.673, "mean_absolute_difference_as_percent_of_the_mean_size": 21.7, "mean_absolute_difference_in_changes_between_members_as_percent_of_their_mean_size": 3.9}}}, {"quantity": "the mean of the two charges' relaxation energies, in eV", "methods_and_checks": ["DFT, in supercells of 120 to 224 sites, with the screened hybrid HSE06, r²SCAN with 1/ε∞ of exact exchange (DD-r²SCAN), the middle-range hybrid HISS and plain r²SCAN. Each has its own band edges and its own curves, along the line between the two charges' minima. A small v is a vacancy. These missed their lab check: 20 in HSE06, mostly in GaN, were too large by 0.17 eV on average (53% of their mean), as an offset and not a factor, though changes within a host were good to 28%."], "members": [{"member": "C_O", "note": "Its own record has further notes. DD-r²SCAN's rests on an extended curve.", "HSE06": 1.2, "DD-r²SCAN": 1.27, "HISS": 1.28, "r²SCAN": 1.16}, {"member": "N_O", "note": "Its own record has further notes. HISS's rests on an extended curve.", "HSE06": 1.28, "DD-r²SCAN": 1.38, "HISS": 1.39, "r²SCAN": 1.21}, {"member": "P_O", "note": "Its own record has further notes.", "HSE06": 1.08, "DD-r²SCAN": 1.14, "HISS": 1.15, "r²SCAN": 1.04}], "agreement": {"margin": 0.03, "all methods": {"on_each_member's_sign": {"agree": 3, "disagree": 0}, "on_each_pair's_order": {"agree": 3, "disagree": 0}}, "DD-r²SCAN against HSE06": {"on_each_member's_sign": {"agree": 3, "disagree": 0}, "on_each_pair's_order": {"agree": 3, "disagree": 0}, "mean_difference": 0.0767, "mean_absolute_difference_as_percent_of_the_mean_size": 6.5, "mean_absolute_difference_in_changes_between_members_as_percent_of_their_mean_size": 20.0}, "HISS against HSE06": {"on_each_member's_sign": {"agree": 3, "disagree": 0}, "on_each_pair's_order": {"agree": 3, "disagree": 0}, "mean_difference": 0.0867, "mean_absolute_difference_as_percent_of_the_mean_size": 7.3, "mean_absolute_difference_in_changes_between_members_as_percent_of_their_mean_size": 20.0}, "r²SCAN against HSE06": {"on_each_member's_sign": {"agree": 3, "disagree": 0}, "on_each_pair's_order": {"agree": 3, "disagree": 0}, "mean_difference": -0.05, "mean_absolute_difference_as_percent_of_the_mean_size": 4.2, "mean_absolute_difference_in_changes_between_members_as_percent_of_their_mean_size": 15.0}}}, {"quantity": "the classical barrier to capturing an electron, in eV, where the level is in the gap and the curves give one under 2.5", "methods_and_checks": ["DFT, in supercells of 120 to 224 sites, with the screened hybrid HSE06, r²SCAN with 1/ε∞ of exact exchange (DD-r²SCAN), the middle-range hybrid HISS and plain r²SCAN. Each has its own band edges and its own curves, along the line between the two charges' minima. A small v is a vacancy. These missed their lab check: half of 16 in HSE06 were 0.12 to 2.3 eV where the measured activation energy is under 0.09, so a high one doesn't show that the real capture is slow."], "members": [{"member": "C_O", "note": "Its own record has further notes. HSE06's, DD-r²SCAN's, HISS's and r²SCAN's rest on an extended curve."}, {"member": "N_O", "note": "Its own record has further notes."}, {"member": "P_O", "note": "Its own record has further notes.", "HSE06": 1.21, "HISS": 1.76, "r²SCAN": 1.06}]}, {"quantity": "the classical barrier to capturing a hole, in eV, where the level is in the gap and the curves give one under 2.5", "methods_and_checks": ["DFT, in supercells of 120 to 224 sites, with the screened hybrid HSE06, r²SCAN with 1/ε∞ of exact exchange (DD-r²SCAN), the middle-range hybrid HISS and plain r²SCAN. Each has its own band edges and its own curves, along the line between the two charges' minima. A small v is a vacancy. These missed their lab check: half of 16 in HSE06 were 0.12 to 2.3 eV where the measured activation energy is under 0.09, so a high one doesn't show that the real capture is slow."], "members": [{"member": "C_O", "note": "Its own record has further notes. HSE06's, HISS's and r²SCAN's rest on an extended curve."}, {"member": "N_O", "note": "Its own record has further notes. HSE06's, DD-r²SCAN's, HISS's and r²SCAN's rest on an extended curve.", "r²SCAN": 0.07}, {"member": "P_O", "note": "Its own record has further notes. HSE06's, DD-r²SCAN's, HISS's and r²SCAN's rest on an extended curve."}]}]}